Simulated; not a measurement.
{"formula": "K2NaIrF6", "space_group": "I4/m", "property": "Bader charges", "method": {"name": "r²SCAN, with Bader's analysis of the density", "program": "our DFT code", "known_error": "In our tests on over 100 crystals, our DFT code's and VASP's mean charges of an element differed by 0.01 e in the median, and by about 0.3 e at most, in perchlorates, where our DFT code's match a calculation with all the electrons."}, "notes": ["A Bader charge is not an oxidation state: in a salt it's usually smaller, and in an alloy it also counts how the atoms share the space.", "Our own script averages the atoms' charges, and gives any maximum of the density on a bond between two like atoms of a non-metal or metalloid to those atoms.", "The values leave out spin–orbit coupling.", "The remaining notes are on the crystal's structure and ground state.", "In our tests on compounds of Rh, Ir, Pd, Pt or Au with oxygen or a halogen, the gap in r²SCAN was typically 30 to 50% narrower than HSE06's, which may itself be too wide.", "With spin–orbit coupling a gap in r²SCAN is usually too narrow, so it needn't be nearer the real one than the gap without."], "structure": {"cell": {"a": 5.887, "c": 8.456}, "sites": [["K", "4d", 0, 0.5, 0.25], ["Na", "2a", 0, 0, 0], ["Ir", "2b", 0, 0, 0.5], ["F", "4e", 0, 0, 0.2619], ["F", "8h", 0.2222, 0.3012, 0]], "relaxed_in": "r²SCAN", "starting_structure": "a calculated one from the Open Quantum Materials Database"}, "values": {"mean_charges_e": {"K": 0.91, "Na": 0.9, "Ir": 1.7, "F": -0.74}, "mean_basin_volumes_Å3": {"K": 19.0, "Na": 7.3, "Ir": 13.6, "F": 14.6}}, "ground_state": {"method": "r²SCAN", "program": "our DFT code", "energy_above_hull_meV_per_atom": 0, "magnetic_order": "none"}, "run_times": {"this_property": ["Our DFT code, r²SCAN single point with Bader charges (10 atoms, 245 k-points): 13 s on 4 vCPUs (Intel Xeon)."]}}